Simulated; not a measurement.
{"formula": "C16H10F2O3", "space_group": "P-1", "property": "Bader charges", "method": {"name": "r²SCAN+rVV10, with Bader's analysis of the density", "program": "our DFT code", "known_error": "In our tests on over 100 crystals, our DFT code's and VASP's mean charges of an element differed by 0.01 e in the median, and by about 0.3 e at most, in perchlorates, where our DFT code's match a calculation with all the electrons."}, "notes": ["Sites are numbered by element in the order of the structure's list, and are given only where an element's atoms differ by 0.05 e or more.", "A Bader charge is not an oxidation state: in a salt it's usually smaller, and in an alloy it also counts how the atoms share the space.", "Our own script averages the atoms' charges, and gives any maximum of the density on a bond between two like atoms of a non-metal or metalloid to those atoms.", "The remaining notes are on the crystal's structure and ground state.", "In a crystal of molecules, the gap in r²SCAN+rVV10 was typically 35 to 45% narrower than by G₀W₀ in our tests."], "structure": {"cell": {"a": 6.867, "b": 8.427, "c": 10.227, "alpha": 92.78, "beta": 103.32, "gamma": 93.83}, "sites": [["C", "2i", 0.0013, 0.3075, 0.0694], ["C", "2i", 0.0186, 0.785, 0.8234], ["C", "2i", 0.0903, 0.2692, 0.3127], ["C", "2i", 0.1076, 0.7385, 0.0601], ["C", "2i", 0.1456, 0.9254, 0.8487], ["C", "2i", 0.1662, 0.1783, 0.4158], ["C", "2i", 0.2168, 0.5017, 0.454], ["C", "2i", 0.234, 0.6674, 0.4593], ["C", "2i", 0.2359, 0.8773, 0.085], ["C", "2i", 0.2521, 0.9706, 0.9791], ["C", "2i", 0.2754, 0.2391, 0.5484], ["C", "2i", 0.2967, 0.4141, 0.5646], ["C", "2i", 0.3364, 0.7513, 0.5771], ["C", "2i", 0.3653, 0.3739, 0.8765], ["C", "2i", 0.4024, 0.5016, 0.6846], ["C", "2i", 0.419, 0.6667, 0.6866], ["H", "2i", 0.1049, 0.4133, 0.0886], ["H", "2i", 0.0932, 0.6657, 0.1423], ["H", "2i", 0.166, 0.9963, 0.7666], ["H", "2i", 0.1692, 0.7284, 0.3708], ["H", "2i", 0.2605, 0.2777, 0.8206], ["H", "2i", 0.2844, 0.4713, 0.9072], ["H", "2i", 0.3243, 0.9112, 0.186], ["H", "2i", 0.3511, 0.0786, 0.998], ["H", "2i", 0.3523, 0.8808, 0.5856], ["H", "2i", 0.4609, 0.3293, 0.9648], ["O", "2i", 0.1166, 0.4298, 0.3326], ["O", "2i", 0.3437, 0.1484, 0.6359], ["O", "2i", 0.4971, 0.4324, 0.7959], ["F", "2i", 0.1461, 0.0189, 0.3949], ["F", "2i", 0.4771, 0.2519, 0.1995]], "relaxed_in": "r²SCAN+rVV10", "starting_structure": "a measured one from the Crystallography Open Database"}, "values": {"mean_charges_e": {"C": 0.26, "H": 0.08, "O": -1.17, "F": -0.69}, "charges_of_unlike_sites_e": {"C1": -0.04, "C2": 0.0, "C3": 0.55, "C4": -0.03, "C5": -0.02, "C6": 0.54, "C7": 0.47, "C8": 0.03, "C9": -0.03, "C10": -0.02, "C11": 1.05, "C12": -0.01, "C13": 0.01, "C14": 0.44, "C15": 0.66, "C16": 0.5, "H1": 0.07, "H2": 0.05, "H3": 0.1, "H4": 0.09, "H5": 0.06, "H6": 0.03, "H7": 0.09, "H8": 0.07, "H9": 0.16, "H10": 0.06}, "mean_basin_volumes_Å3": {"C": 9.4, "H": 6.1, "O": 14.9, "F": 15.2}}, "ground_state": {"method": "r²SCAN+rVV10", "program": "our DFT code", "energy_above_hull_meV_per_atom": 305, "magnetic_order": "none"}, "notes_on_the_results": {"notes": ["The remaining notes are on the crystal's structure and ground state.", "Its volume ends 5% smaller than in the measured structure from which it began. The calculation leaves out thermal and zero-point expansion."]}, "run_times": {"this_property": ["Our DFT code, r²SCAN+rVV10 single point with Bader charges (62 atoms, 72 k-points): 46 s on 16 vCPUs (Intel Xeon)."]}}